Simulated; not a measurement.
{"formula": "Hf4TaRu5", "space_group": "P4/mmm", "property": "electric field gradients and quadrupole couplings", "method": {"name": "r²SCAN", "program": "dft", "known_error": "In our tests on 74 crystals, 83 quadrupole couplings of various elements lay typically 10% from the measured ones, and within 25% four times in five, though small ones can be far off."}, "notes": ["Spin–orbit coupling is left out, which can move the gradients at and beside Hf and Ta. In our tests it moved some heavy elements' by next to nothing, and Bi's in Bi₂Se₃ by over half."], "caution": "Some of these results are doubtful; see the notes after them.", "structure": {"cell": {"a": 3.214, "c": 16.064}, "sites": [["Hf", "2g", 0, 0, 0.1986], ["Hf", "2g", 0, 0, 0.3994], ["Ta", "1a", 0, 0, 0], ["Ru", "1d", 0.5, 0.5, 0.5], ["Ru", "2h", 0.5, 0.5, 0.0956], ["Ru", "2h", 0.5, 0.5, 0.2979]], "relaxed_in": "r²SCAN", "starting_structure": "a calculated one from the Alexandria database"}, "values": {"sites": null}, "ground_state": {"method": "r²SCAN", "program": "dft", "energy_above_hull_meV_per_atom": 17, "magnetic_order": "none"}, "notes_on_the_results": {"notes": ["The gradients are for atoms at rest. Vzz is the tensor's principal value of largest size, in 10²¹ V/m², and η its asymmetry. C_Q is the size of eQVzz/h, for ¹⁷⁷Hf, which has spin 7/2 and Q = +3370 mb (Stone, IAEA, INDC(NDS)-0833, 2021). A site's number counts its element's sites in the structure's order. None is given as a value, since a gradient at Hf didn't settle.", "At Hf1, Vzz = +0.34 along c and η = 0, so ¹⁷⁷Hf has C_Q = 27.5 MHz and its highest NQR line at 5.89 MHz. A coarser mesh of k-points changes it by 9%.", "The gradient at Hf2 didn't settle, since its Vzz of about −0.53 changes by 0.14 on a coarser mesh of k-points.", "Vzz at other sites: Ta +0.22, Ru1 +1.29, Ru2 −2.47, Ru3 +1.66.", "At another element's site that isn't called unsure, a coarser mesh of k-points may change the gradient by up to a quarter, or by 0.04 × 10²¹ V/m² where it is small."]}, "run_times": {"this_property": ["r²SCAN single point with electric field gradients, 2 runs (10 atoms): 12 s (1,176 k-points) and 24 s (2,400 k-points) on 16 vCPUs (AMD EPYC)."]}}